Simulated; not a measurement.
{"formula": "K5AmTaP4", "space_group": "Cc", "property": "magnetic ground state among collinear orders", "method": {"name": "r²SCAN+rVV10", "program": "dft", "known_error": "On compounds of Ce, Yb and the actinides in our tests, it told rightly whether a magnet has a net moment or is an antiferromagnet in 29 of 41, and gave moments to 30 of 43 that have no magnetic order."}, "notes": ["The moments are spins alone, and a site's is that within a sphere whose radius is about 0.4 of its atom's shortest bond.", "A label such as P1 counts that element's sites, in the structure's order.", "The values with spin–orbit coupling rest on a further run, with no atom moved and the spins started along c. All the others leave it out.", "Nearly all the compounds of Am from which the hull is built are copies of like elements' compounds, so a missing competing phase is likelier than usual.", "A partly filled 5f shell has several states in r²SCAN, and a calculation can end in one that is up to 0.1 eV per atom above the lowest, with another gap and another ranking of the magnetic orders. In our tests against measurement, r²SCAN bound trivalent americium too weakly, by about 0.8 eV for each Am atom, and tetravalent by 0.4. So it can make americium divalent where it really isn't.", "The moments on americium are the spins alone, without the orbital moment. In trivalent americium, the usual kind, the orbital moment cancels the spin, so americium may really have no moment.", "The ground state's two gaps alone don't show whether spin–orbit coupling has inverted the bands.", "With spin–orbit coupling a gap in r²SCAN+rVV10 is usually too narrow, unless the bands are inverted, so it needn't be nearer the real one than the gap without."], "caution": "Some of these results are doubtful; see the notes after them.", "structure": {"cell": {"a": 9.989, "b": 17.496, "c": 7.543, "beta": 94.24}, "sites": [["K", "4a", 0, 0.0283, 0], ["K", "4a", 0.0063, 0.361, 0.3144], ["K", "4a", 0.2294, 0.4284, 0.7629], ["K", "4a", 0.2949, 0.0673, 0.3473], ["K", "4a", 0.296, 0.2649, 0.5012], ["Am", "4a", 0.2003, 0.2344, 0.0137], ["Ta", "4a", 0.0026, 0.1704, 0.6045], ["P", "4a", 0.0249, 0.1734, 0.2892], ["P", "4a", 0.1966, 0.1089, 0.745], ["P", "4a", 0.2964, 0.3911, 0.1706], ["P", "4a", 0.4972, 0.2015, 0.2182]], "relaxed_in": "r²SCAN+rVV10", "starting_structure": "a guess, made by putting other elements into another crystal's structure, with its cell estimated from like compounds, by learned potentials and a fit to DFT's volumes"}, "values": {"magnetic_order": "ferromagnetic", "kind_of_order_is_decided_in_this_method": false, "net_moment_μB_per_formula_unit": 7.0, "magnetisation_T": 0.25, "site_moments_μB": {"Am": 6.49, "Ta": 0.05, "P1": -0.03, "P4": -0.03}, "with_spin_orbit": {"sizes_of_spin_moments_μB": {"Am": 6.28}, "net_spin_moment_μB_per_formula_unit": 6.85}, "without_it_on_the_same_k_points": {"sizes_of_spin_moments_μB": {"Am": 6.49}, "net_spin_moment_μB_per_formula_unit": 7.0}, "list_of_orders": [{"order": "parallel spins", "energy_meV_per_magnetic_atom": 0}, {"order": "spins opposed in none of the Am–Am pairs at 6.06 Å, none at 6.50 Å and all at 9.03 Å", "energy_meV_per_magnetic_atom": 0.2}, {"order": "spins opposed in half of the Am–Am pairs at 6.06 Å, half at 6.50 Å and none at 9.03 Å", "energy_meV_per_magnetic_atom": 3.1}, {"order": "spins opposed in half of the Am–Am pairs at 6.06 Å, half at 6.50 Å and all at 9.03 Å", "energy_meV_per_magnetic_atom": 3.2}, {"order": "spins opposed in all of the Am–Am pairs at 6.06 Å, none at 6.50 Å and half at 9.03 Å", "energy_meV_per_magnetic_atom": 5.0}]}, "ground_state": {"method": "r²SCAN+rVV10", "program": "dft", "energy_above_hull_meV_per_atom": 28}, "notes_on_the_results": {"notes": ["By their coarse meshes of k-points, the list's energies can be several meV off.", "The magnetic order is undecided, since the lowest states are too close to rank with confidence. One of them has opposed spins and no net moment, and the values are for another.", "This is the lowest state found from nine collinear starts. The list's distances and energies, per Am, are from rougher runs with fewer k-points, on the structure relaxed from parallel spins. With the full k-points, and relaxed only where that promised a gain, the best other state lies 0.2 meV per Am higher. In the rougher runs, an opposed order at +3.1 meV per Am has a gap in r²SCAN+rVV10 that is 0.05 eV wider than parallel spins'. The list leaves out further states, from +5.3 up.", "In r²SCAN+rVV10, a gap as narrow as this crystal's is often half the real one, or less."]}}